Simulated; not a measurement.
{"formula": "Ge4Se3S", "space_group": "P-1", "property": "point defect", "of": {"defect": "interstitial S"}, "method": {"name": "HSE06 supercell at one k-point, with the atoms relaxed from where r²SCAN+rVV10 left them after a search in PBEsol, and corrected for its size, with r²SCAN+rVV10's changes of energy in a larger supercell of 144 atoms", "program": "VASP 6.6.1, with our DFT code for the band gap and the permittivities, and pydefect 0.10.1 for the correction", "known_error": "This sort of defect wasn't checked systematically, but donors' levels deeper than 0.1 eV were 0.3 eV from measured ones on average, and anion vacancies' 0.5 eV; those tests had no larger supercell and no relaxation in the hybrid."}, "notes": ["Charges from +2 to −2 were calculated, in a supercell of 64 atoms whose images lie 11.8 Å apart. There, at one mean-value k-point, away from Γ, VASP relaxed 66 defect structures with PBEsol, and then, with r²SCAN+rVV10, the best at each charge that the defect held. A relaxation stops, often at its first step in the second functional, once it is predicted to gain under 4 meV more in the first or 8 meV in the second, and that gain is counted. One that runs out of steps may have up to 50 meV left. The size correction (after Kumagai and Oba) uses a static permittivity of 17 to 22 by axis.", "Each charge's spin was chosen in PBEsol, at a k-point that splits degenerate levels, so a higher one may be the true one. Only its likeliest places were calculated, so a lower one may have been missed. Only the nearest neighbours are listed, so longer bonds may be left out.", "The remaining notes are on the crystal's structure and ground state.", "The gap in r²SCAN+rVV10 is typically 20 to 30% too narrow, by our tests."], "caution": "Some of these results are doubtful; see the notes after them.", "structure": {"cell": {"a": 5.877, "b": 5.877, "c": 11.481, "alpha": 101.78, "beta": 102.24, "gamma": 100.62}, "sites": [["Ge", "2i", 0.1279, 0.2457, 0.1247], ["Ge", "2i", 0.2415, 0.6162, 0.6207], ["Ge", "2i", 0.244, 0.8698, 0.3799], ["Ge", "2i", 0.3624, 0.255, 0.8678], ["Se", "2i", 0.2074, 0.6968, 0.1511], ["Se", "2i", 0.2975, 0.8065, 0.8499], ["Se", "2i", 0.3034, 0.2988, 0.3547], ["S", "2i", 0.1889, 0.2113, 0.6501]], "relaxed_in": "r²SCAN+rVV10", "starting_structure": "an ordered model of a disordered alloy, made by putting other elements into a structure from the Materials Project or the Crystallography Open Database and relaxing it with the learned potential PET-OMat"}, "values": {"host_band_gap_eV": 1.46, "stable_charges": null, "transition_levels": [{"charges": "+2/0", "above_valence_band_eV": null, "below_conduction_band_eV": null}, {"charges": "0/-2", "above_valence_band_eV": null, "below_conduction_band_eV": null}]}, "ground_state": {"method": "r²SCAN+rVV10", "program": "our DFT code", "energy_above_hull_meV_per_atom": 31, "magnetic_order": "none"}, "notes_on_the_results": {"notes": ["VASP then relaxed the perfect cell and five of the defect's structures in HSE06, on the same lattice but without dispersion forces. The perfect cell's atoms moved by up to 0.01 Å, which gained 0.02 eV, and the defect's structures were given the same moves beforehand. The valence-band top is the perfect cell's highest level, moved by r²SCAN's step from its k-point to the true top. The gap of 1.46 eV is HSE06's by our DFT code on r²SCAN's structure, plus the 0.01 eV by which relaxing widened it at the cell's k-point.", "With r²SCAN+rVV10, VASP also relaxed the states that are stable or nearly so in a larger supercell, of 144 atoms whose images lie 15.6 Å apart, and corrected them likewise. That changed their energies by −0.17 eV at +2, +0.03 eV at +1, −0.02 eV at 0 and −0.31 eV at −2. HSE06 wasn't run in that cell, and its energies at those charges are given the same changes.", "As the Fermi level rises through the gap, the defect's charge seems to go from +2 to 0, then −2. (+2/0) isn't settled, and came out 0.19 eV above the valence-band top and 1.27 eV below the conduction-band bottom. It takes more than one electron at once (negative U), and there the charge +1 lies 0.28 eV higher. (0/−2) isn't settled: at a charge of −1, not every starting structure settled in the search for a distortion that traps its hole. Whatever that state's energy, the charges 0 and −2 cross 1.10 eV above the valence-band top and 0.37 eV below the conduction-band bottom. The charge of 0 may not be stable at all, since the state at a charge of −1 may lie lower.", "Counting from the valence-band top, the study from r²SCAN+rVV10's energies, in HSE06's gap of 1.45 eV on r²SCAN's structure, has (+2/0) at 0.11 eV; (0/−2) unsettled at 1.00 eV.", "At a charge of −2, it has 2 Ge at 2.21 to 2.49 Å, and one Ge atom has moved 1.2 Å away from it. At a charge of 0, it has 1 S at 2.02 Å, and one S atom has moved 0.7 Å away from it. At a charge of +2, it has 1 Se at 2.20 Å and 1 Ge at 2.27 Å, and 2 Ge atoms have moved 0.8 Å off their sites.", "The defect's own relaxation in HSE06 gained 0.04 eV at +2, 0.03 eV at +1, 0.03 eV at 0 and 0.02 eV at −2.", "The following capture's numbers are only for information, and aren't settled, since one of its two states isn't counted as stable. At a charge of +2 the defect can capture an electron from the conduction-band bottom, which frees 0.99 eV. The atoms then move, by 12.5 amu^½ Å in mass-weighted distance, and give 0.76 eV to phonons, so the emission peaks at 0.24 eV. Of that relaxation, 0.04 eV is the correction for the cell's size, mostly for the ions' polarisation beyond it. The motion and its forces are only those within the cell. By the forces that set off that motion, the phonons' mean energy is 10 meV, and so the Huang–Rhys factor is 73. That makes the band 0.21 eV wide at half its height in the cold, and 0.47 eV at 300 K. The two states' parabolas cross 0.02 eV up, which is the classical barrier to capture without light. Any error in HSE06's gap passes into these energies. This capture is at the level (+2/+1), 0.47 eV above the valence-band top and 0.99 eV below the conduction-band bottom. That isn't among the levels above, since the state at a charge of +1 misses being stable by 0.28 eV where it comes nearest. In that state, with one unpaired electron and 42% of the atoms' spin on one S, two Se and one Ge, it has 1 Se at 2.16 Å and 2 Ge at 2.53 Å, and one Se atom has moved 0.8 Å away from it.", "That near the valence-band top, and at so high a charge, (+2/0) may not lie in the gap at all, given the error of the correction for the cell's size. Not every starting structure settled in the search for a distortion that traps a hole at a charge of −2, so a lower state at a charge of −1 may have been missed.", "These further numbers aren't settled. A state at a charge of −1 isn't counted, since a carrier is held only weakly or loosely, and a distortion that wasn't calculated might trap it. If it is counted, then by HSE06's own states, at +2, +1, 0, −1 and −2, the metastable (−1/−2) lies 0.69 eV above the valence-band top, and the uncounted state at a charge of −1 misses being stable by 0.41 eV."]}, "run_times": {"this_property": ["Our DFT code, r²SCAN single point (16 atoms, 32 k-points): 13 s on 4 vCPUs (AMD EPYC).", "Our DFT code, r²SCAN single point (16 atoms, 140 k-points): 18 s on 16 vCPUs (AMD EPYC).", "Our DFT code, r²SCAN single point with band energies, 3 runs (16 atoms): from 8 s (60 k-points, bands at 4 k-points) to 20 s (32 k-points, bands at 133 k-points) on 16 vCPUs (AMD EPYC), summing to 41 s.", "Our DFT code, r²SCAN single point with band energies (16 atoms, 32 k-points, bands at 15 k-points): 17 s on 4 vCPUs (AMD EPYC).", "Our DFT code, HSE06 single point with band energies (16 atoms, 60 k-points, bands at 9 k-points): 6.8 min on 32 vCPUs (AMD EPYC).", "Our DFT code, r²SCAN DFPT Γ-point phonons, permittivity and Born charges with their ground state (16 atoms, 84 k-points, 216-point k-mesh for the density and further k-points of its own for the field's response): 7.6 min on 16 vCPUs (AMD EPYC).", "pydefect, finite-size charge corrections, 65 runs: 2 to 6 s each on 4 vCPUs (AMD EPYC), summing to 2.9 min.", "Its runs, timed or not, include those on the perfect crystal, and the semilocal search for the defect's structures."]}}